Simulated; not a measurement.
{"formula": "BaZnO2", "space_group": "P3_121", "property": "point defect", "of": {"defect": "interstitial Ba"}, "method": {"name": "r²SCAN supercell at one k-point, searched from several starting structures in PBEsol, relaxed in VASP, given its energies by single points in our DFT code, corrected for its size, and set against HSE06's band edges", "program": "VASP 6.6.1 for the supercells' structures, with our DFT code for their energies, our DFT code for the band edges and the permittivity, and pydefect 0.10.1 for the correction", "known_error": "This sort of defect wasn't checked systematically, but donors' levels deeper than 0.1 eV were 0.4 eV from measured ones on average, and anion vacancies' 0.6 eV; formation energies were 0.5 eV off for Schottky and Frenkel pairs, nearly all in halides, and a like calculation of neutral oxygen vacancies was 0.8 eV off. All those tests but the oxygen vacancies' had VASP's energies for the supercells, and not our DFT code's. The cells weren't relaxed again in our DFT code, which would usually change the energies only slightly."}, "notes": ["Charges from +2 to 0 were calculated, in a supercell of 72 atoms whose images lie 10.2 Å apart. There, at one mean-value k-point, away from Γ, VASP relaxed five defect structures with PBEsol, and then, with r²SCAN, the best at each charge that the defect held. A relaxation stops, often at its first step in the second functional, once it is predicted to gain under 4 meV more in the first or 8 meV in the second, and that gain is counted. One that runs out of steps may have up to 50 meV left. The size correction (after Kumagai and Oba) uses a static permittivity of 13.2 to 14.4 by axis.", "Only its likeliest places were calculated, so a lower one may have been missed. Only the nearest neighbours are listed, so longer bonds may be left out. HSE06 often makes so wide a gap too narrow, by a few tenths of an eV or, in the widest, by over 2 eV, so levels may lie further from one edge or both than is given, and one just inside the true gap may be missed. The edges' error also passes into the formation energies of charged states, and of those with a shallow or localised carrier.", "The remaining notes are on the crystal's structure and ground state.", "The gap in r²SCAN is typically 20 to 30% too narrow, by our tests."], "caution": "Some of these results are doubtful; see the notes after them.", "values": {"host_band_gap_eV": 3.94, "stable_charges": [2, 1, 0], "further_charges_may_be_stable": true, "transition_levels": [{"charges": "+2/+1", "above_valence_band_eV": 3.83, "below_conduction_band_eV": 0.11, "kind": "shallow donor"}, {"charges": "+1/0", "above_valence_band_eV": 3.91, "below_conduction_band_eV": 0.03, "kind": "shallow donor"}], "formation_energy_with_fermi_level_at_valence_band_top_eV": {"+2": -1.96, "+1": 1.87, "0": 5.78}, "formation_energy_with_fermi_level_in_mid_gap_eV": 1.98, "growth_for_these_energies": {"favours_the_defect": "most", "chemical_potentials_from_elements_at_0_K_eV": {"Ba": -2.38}, "in_equilibrium_with": ["solid Ba₂ZnO₃ from the Materials Project", "solid BaZn₁₃ from the Materials Project"]}, "opposite_growth": {"chemical_potentials_from_elements_at_0_K_eV": {"Ba": -4.68}, "in_equilibrium_with": ["O₂ gas at 1000 K and 1 bar", "solid ZnO from the Materials Project"], "adds_to_formation_energy_eV": 2.3}}, "structure": {"cell": {"a": 5.88, "c": 6.729}, "sites": [["Ba", "3a", 0.3458, 0, "1/3"], ["Zn", "3b", 0.4162, 0, "5/6"], ["O", "6c", 0.1269, 0.7035, 0.9592]], "relaxed_in": "r²SCAN", "starting_structure": "a measured one from the Crystallography Open Database"}, "ground_state": {"method": "r²SCAN", "program": "our DFT code", "energy_above_hull_meV_per_atom": 0, "magnetic_order": "none"}, "notes_on_the_results": {"notes": ["Aligned by the mean electrostatic potential, HSE06's valence-band top lies 0.83 eV below r²SCAN's, and its conduction-band bottom 0.29 eV above r²SCAN's, whose gap is 2.82 eV with the supercell's settings. Unless it is said below, a deep level stays put while those edges move, so its depth changes by that edge's shift.", "The formation energies and levels are from single points in our DFT code with r²SCAN, at the same k-point, on the structures that VASP relaxed: the perfect cell's and the defect's at a charge of +2. The elements' energies are our DFT code's too, as the chemical potentials are. The structures, the spins, the orbitals that decide which states count and the band masses are VASP's. So are r²SCAN's own gap and band edges above.", "The level (+2/+1) is shallow: no deeper state of its electron was found by a search that began in PBEsol, and a hydrogen-like model with a calculated band mass of 0.39 free-electron masses binds it by roughly 0.11 eV. The level (+1/0) is shallow: no deeper state of its electron was found by a search that began in PBEsol, and a hydrogen-like model with a calculated band mass of 0.39 free-electron masses binds it by roughly 0.029 eV.", "At a charge of +2, it has 6 O at 2.56 to 3.05 Å, 2 Zn at 2.87 Å and 1 Ba at 3.09 Å, and one Ba atom has moved 0.7 Å away from it.", "From its element at 0 K, whatever else that would form, it costs 2.38 eV less.", "No run was made at a negative charge, since the search stops where PBEsol shows no level of the defect's own for more electrons, so such a state isn't ruled out.", "O₂ is taken as no richer than at 1000 K and 1 bar, and all else is at 0 K. With the Fermi level less than 0.98 eV above the valence-band top its energy is below zero, so it would form until it had pushed the Fermi level back."]}, "run_times": {"this_property": ["Our DFT code, r²SCAN single point, 3 runs: from 11 s (12 atoms, 4×4×4 k-mesh) to 34 s (72 atoms, 1 k-point) on 4 vCPUs (Intel Xeon), summing to 66 s.", "Our DFT code, HSE06 single point with band energies (12 atoms, 4×4×4 k-mesh, bands at 1 k-point): 26 s on 16 vCPUs (AMD EPYC).", "Our DFT code, r²SCAN single point with band energies (12 atoms, 5×5×5 k-mesh, bands at 4 k-points): 8 s on 4 vCPUs (AMD EPYC 9R45).", "Our DFT code, r²SCAN DFPT Γ-point phonons, permittivity and Born charges with their ground state (12 atoms, 100 k-points, 100-point k-mesh for the density and further k-points of its own for the field's response): 86 s on 4 vCPUs (AMD EPYC 9R45).", "pydefect, finite-size charge corrections, 4 runs: 2 to 3 s each on 4 vCPUs (Intel Xeon), summing to 9 s.", "Its runs, timed or not, include those on the perfect crystal, and any on an element, but not those behind its hull of competing phases."]}}